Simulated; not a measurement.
{"property": "energy of a planar fault", "host": "C", "host_structure": "diamond-cubic", "fault": "intrinsic stacking fault on (1 1 1)", "condition": "10×10²⁰ free holes per cm³", "series": ["The intrinsic stacking fault on (1 1 1) in diamond-cubic C, by free carriers"], "definition": "The energy is the excess over the perfect crystal, for each unit of the fault's area. The carriers have a uniform background of opposite charge in place of dopants, in the neutral crystal's lattice. The smearing weakens their binding, and a deep level can draw only on the carriers of this short cell.", "method": "r²SCAN, with plane waves and PAW, in a periodic cell of 46 atoms with no vacuum, and one fault in its 47 Å. The stacking defines the structure, so none was searched for. The atoms and the cell relaxed along the normal, keeping the threefold symmetry. The plane waves faded out smoothly about a cutoff of 390 eV, with Gaussian smearing of 0.1 eV, and energies are taken to zero width. It was relaxed on 20×20×1 k-points, and its energy is on 40×40×2. The DFT code's search for lower electronic states ran on each final structure, and included magnetic ones. HSE06, PBEsol and LDA repeated it as single points on r²SCAN's structures, at 390, 390 and 390 eV. The structures were scaled by 0.998 for PBEsol and 0.992 for LDA, which brings the pure host to that functional's own volume. HSE06 took the coarser mesh, and its energies add r²SCAN's change from that to the finer one. There is no spin–orbit coupling, and no vibration or temperature. Neighbours are listed out to 1.88 Å, or to 1.22 times the nearest one's distance if that is more.", "known_errors": "Against measured intrinsic, I2 and single Shockley faults in 20 semiconductors, the median error was 10% (6 mJ/m²) in r²SCAN, 11% in HSE06, 18% in PBEsol and 29% in LDA. r²SCAN missed by a factor of 1.7 to 4.6 in ZnO, where it was low, and in GaN, InN, BeO, ZnS and ZnSe, where it was high. Other stackings' energies weren't checked. Cells half as long again moved 14 faults' energies by 1.2 mJ/m² (0.5%) on average, and at most by 9 (2.5%). The effect of strain or of carriers hasn't been checked against measurements.", "fault_energy_mJ_per_m2": {"r2SCAN": 287, "HSE06": 304, "PBEsol": 242, "LDA": 261}, "agreement": "The methods agree on the sign. They span 62, or 23% of their mean size.", "at_the_fault_r2SCAN": {"energy_for_each_cell_of_the_plane_meV": 98.4, "area_of_that_cell_ang2": 5.49, "on_the_coarser_mesh_mJ_per_m2": 289, "expansion_along_the_normal_ang": 0.056, "layers_by_cubic_or_hexagonal_stacking": "ccccccccccchhcccccccccc", "nearest_inequivalent_atoms": [{"element": "C", "height_ang": -4.4, "stacking": "cubic", "neighbours_ang": "4 C at 1.542", "bader_charge_e": 0.01}, {"element": "C", "height_ang": -3.88, "stacking": "cubic", "neighbours_ang": "4 C at 1.541", "bader_charge_e": 0.01}, {"element": "C", "height_ang": -2.34, "stacking": "cubic", "neighbours_ang": "4 C at 1.542", "bader_charge_e": 0.01}, {"element": "C", "height_ang": -1.82, "stacking": "hexagonal", "neighbours_ang": "3 C at 1.543, 1 C at 1.562", "bader_charge_e": 0.0}, {"element": "C", "height_ang": -0.26, "stacking": "hexagonal", "neighbours_ang": "3 C at 1.545, 1 C at 1.562", "bader_charge_e": 0.0}]}, "perfect_crystal_r2SCAN": {"space_group": "Fd-3m (227)", "unstrained_cell_to_which_the_indices_refer": {"a_ang": 3.56, "b_ang": 3.56, "c_ang": 3.56, "alpha": 90.0, "beta": 90.0, "gamma": 90.0}, "bulk_modulus_at_fixed_shape_and_sites_GPa": 452, "unstrained_gap_eV": 4.36, "atoms": [{"element": "C", "neighbours_ang": "4 C at 1.541", "bader_charge_e": 0.0}]}, "structure_r2SCAN": {"space_group": "P-3m1 (164)", "cell_ang": [[2.517, 0.0, 0.0], [1.259, 2.18, 0.0], [0.0, 0.0, 47.327]], "atoms_ang": ["C 0.000 0.000 -0.027", "C 0.000 0.000 1.515", "C 2.517 1.453 2.028", "C 2.517 1.453 3.570", "C 1.259 0.727 4.084", "C 1.259 0.727 5.625", "C 0.000 0.000 6.139", "C 0.000 0.000 7.680", "C 2.517 1.453 8.194", "C 2.517 1.453 9.736", "C 1.259 0.727 10.249", "C 1.259 0.727 11.791", "C 0.000 0.000 12.305", "C 0.000 0.000 13.846", "C 2.517 1.453 14.360", "C 2.517 1.453 15.901", "C 1.259 0.727 16.415", "C 1.259 0.727 17.956", "C 0.000 0.000 18.470", "C 0.000 0.000 20.011", "C 2.517 1.453 20.526", "C 2.517 1.453 22.065", "C 1.259 0.727 22.584", "C 1.259 0.727 24.146", "C 2.517 1.453 24.669", "C 2.517 1.453 26.231", "C 1.259 0.727 26.750", "C 1.259 0.727 28.289", "C 0.000 0.000 28.803", "C 0.000 0.000 30.344", "C 2.517 1.453 30.858", "C 2.517 1.453 32.400", "C 1.259 0.727 32.913", "C 1.259 0.727 34.455", "C 0.000 0.000 34.969", "C 0.000 0.000 36.510", "C 2.517 1.453 37.024", "C 2.517 1.453 38.565", "C 1.259 0.727 39.079", "C 1.259 0.727 40.621", "C 0.000 0.000 41.134", "C 0.000 0.000 42.676", "C 2.517 1.453 43.189", "C 2.517 1.453 44.731", "C 1.259 0.727 45.245", "C 1.259 0.727 46.786"]}, "run_times": ["r²SCAN relaxation of the perfect crystal, in the DFT code (2 atoms): 6 s on 8 vCPUs (AMD EPYC).", "r²SCAN relaxation of a fault, with single points of it and of the perfect crystal, in the DFT code (46 atoms): 516 s on 16 vCPUs (Intel Xeon 6975P-C).", "HSE06 single points on r²SCAN's structures, in the DFT code (46 atoms): 1,072 s on 16 vCPUs (Intel Xeon).", "PBEsol search for the perfect crystal's volume, in the DFT code (2 atoms): 3 s on 8 vCPUs (AMD EPYC).", "PBEsol single points on r²SCAN's structures, in the DFT code (46 atoms): 365 s on 16 vCPUs (Intel Xeon 6975P-C).", "LDA search for the perfect crystal's volume, in the DFT code (2 atoms): 3 s on 8 vCPUs (AMD EPYC).", "LDA single points on r²SCAN's structures, in the DFT code (46 atoms): 302 s on 16 vCPUs (Intel Xeon Platinum 8488C)."]}